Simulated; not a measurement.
{"material": "amorphous HfAl₂O₅", "defect": "interstitial Li", "method": "These results are calculated by density functional theory, in the hybrid HSE06 unless a key names another functional. The film is modelled by 6 periodic cells, with no surface, which were chosen from 8 for a low energy and a wide gap. First the learned potential PET-MAD-S 1.6 quenched them from the melt at about 70 K/ps, with springs to keep hot anions from pairing. r²SCAN then aged each by keeping whichever of over 100 local disturbances lowered it, and r²SCAN+rVV10 relaxed it to zero stress. Plain r²SCAN then relaxed its atoms once more. Each site is a random hollow of a cell. The film only relaxes about the defect, and isn't melted or annealed with it, so an impurity that was there during growth may be bonded otherwise. The search can move the defect by a bond or more, and to another place at each charge. Our plane-wave PAW DFT code relaxed each charge at fixed volume and spin, first in r²SCAN (500 eV) from distorted starts and from the neighbouring charges' structures, and then in HSE06 (450 eV) from the best of those, at the k-point (¼, ¼, ¼), with Γ too for the band edges. Spin–orbit coupling and zero-point motion are left out. Charged cells have Kumagai and Oba's correction, and vertical levels that of Gake et al., both in our own code, with the film's dielectric constants from perturbation theory in r²SCAN, at Γ in one to three of its cells.", "known_error": "In our tests, mostly on vacancies, H and main-group guests in oxides and nitrides, a site's thermodynamic level in HSE06 moved by 0.05 eV in VASP at the same structures (root mean square), by 0.2 in a cell four times as large, and by 0.2 with 60% more starts, which moved a mean of six sites by 0.1. Most hardly moved, and a few by 1 eV or more. Those starts moved HSE06's vertical levels by 0.4 eV, and formation energies in both HSE06 and r²SCAN by 0.2, apart from two sites in Si₃N₄. Where we compared them, HSE06's gaps of such cells lay from about 1.5 eV under measured ones (SiO₂ and AlN) to about 1 over (Nb₂O₅), so whether a level near an edge is in a real film's gap isn't settled.", "check_against_measurements": "In HSE06, eleven vertical levels in amorphous oxides were 0.9 eV from measured absorption, photoemission and detrapping energies (root mean square), which misses our bar of 0.6, though an absorption also has the attraction that these leave out. The error in a change was 1.2 eV, against 2.1 for predicting none. HSE06's thermodynamic levels in two silicate glasses failed against redox potentials in melts: under 80% of pairs were in order, and changes were worse than predicting none. A melt compensates each charge and these cells don't, and the errors follow the defect's charge, by about 1 eV for each unit.", "definitions": "A level is the Fermi level at which two relaxed charges are equal in energy, whatever barrier lies between them. A vertical level keeps the atoms of its first charge, and has no attraction between electron and hole. Each method's edges are its own highest filled and lowest empty levels of the same cell with nothing added. They can be tail states, and they and the film's own traps can lie on the miscoordinated atoms that a fast quench leaves. U is the level at which a charge gains an electron less that at which it loses one. It is given only at sites where every carrier is on or beside the defect, and the spin on the Li changes in both steps with no bond between anions made or broken, so its mean needn't be the difference of the mean levels. A carrier counts as spread if under about half of it lies in a sphere of 15 atoms' volume. So small a cell can't hold a shallow, hydrogen-like state. A state with no unpaired electron is spin-restricted. Each method has its own state of each charge, which is the lowest that it found, except that one with a spread carrier has to be 0.7 eV lower to count, and one with a carrier trapped elsewhere 0.5 eV. Charges that weren't tried can be lower, as the film itself can trap further carriers. A bond is any contact within 0.45 Å of the covalent radii's sum that no third atom bridges at over 80°. Formation energies have the Fermi level at the method's own valence edge, and exchange atoms with bcc Li. They leave out what the glass itself gained, where undoing the defect shows a gain. If the Li held all the change, its formal valence would be the charge. An atom's spin or share is that in its Voronoi cell.", "charges_tried": ["+1", "0"], "site": "6 of 6", "place_angstrom": [10.63, 3.92, 2.26], "the_host_cells_atoms_by_number_of_bonds_in_r2scan": {"Al": {"4": 12, "5": 16}, "Hf": {"5": 1, "6": 6, "7": 6, "8": 1}, "O": {"2": 1, "3": 59, "4": 10}}, "structure_before_relaxing_made_from_the_r2scan_host": {"lattice_angstrom": [[10.791, 0.1, -0.042], [0.098, 10.955, 0.252], [-0.041, 0.252, 10.757]], "positions_angstrom": {"Al1": [6.26, 1.24, 0.0], "Al2": [2.2, 8.17, 2.0], "Al3": [8.25, 2.68, 8.55], "Al4": [1.73, 4.39, 8.65], "Al5": [5.03, 7.85, 1.93], "Al6": [6.22, 3.87, 6.17], "Al7": [8.32, 8.06, 10.44], "Al8": [5.21, 2.36, 2.54], "Al9": [2.79, 6.66, 9.93], "Al10": [5.79, 10.55, 2.61], "Al11": [7.37, 8.32, 4.0], "Al12": [9.44, 3.88, 0.47], "Al13": [7.8, 1.38, 5.52], "Al14": [8.97, 5.98, 2.09], "Al15": [10.79, 7.15, 8.44], "Al16": [3.87, 10.4, 11.01], "Al17": [1.21, 5.73, 1.28], "Al18": [8.58, 11.52, 2.58], "Al19": [5.78, 8.23, 9.68], "Al20": [8.44, 5.61, 4.8], "Al21": [10.71, 4.69, 6.47], "Al22": [3.26, 4.06, 3.18], "Al23": [4.01, 8.1, 4.74], "Al24": [6.09, 8.08, 6.47], "Al25": [4.8, 5.66, 8.22], "Al26": [1.66, 9.48, 9.8], "Al27": [0.92, 7.46, 5.62], "Al28": [5.47, 5.59, 3.84], "Hf29": [10.23, 8.89, 2.64], "Hf30": [9.37, 9.44, 5.95], "Hf31": [7.17, 10.64, 8.34], "Hf32": [10.33, 0.57, 7.71], "Hf33": [10.05, 2.88, 3.55], "Hf34": [2.32, 0.38, 2.7], "Hf35": [3.43, 1.25, 8.37], "Hf36": [2.83, 5.14, 5.9], "Hf37": [5.97, 4.76, 0.58], "Hf38": [10.67, 1.09, 0.13], "Hf39": [4.91, 0.54, 5.57], "Hf40": [1.71, 1.91, 5.59], "Hf41": [2.41, 3.09, 0.57], "Hf42": [7.77, 5.65, 8.47], "O43": [0.86, 5.72, 5.5], "O44": [2.72, 6.77, 0.94], "O45": [7.21, 1.45, 9.35], "O46": [5.57, 7.2, 4.8], "O47": [9.09, 5.53, 6.43], "O48": [10.81, 8.14, 6.98], "O49": [5.6, 0.9, 3.52], "O50": [2.68, 7.49, 5.71], "O51": [5.9, 4.79, 9.34], "O52": [7.29, 10.73, 6.12], "O53": [8.58, 4.13, 9.64], "O54": [1.34, 9.62, 2.91], "O55": [8.56, 1.6, 7.09], "O56": [5.67, 6.25, 2.12], "O57": [6.11, 2.66, 1.03], "O58": [10.48, 11.08, 5.95], "O59": [9.45, 4.78, 3.56], "O60": [13.15, 9.38, 0.61], "O61": [-0.23, 8.3, 4.61], "O62": [5.24, 0.49, 7.6], "O63": [3.12, 10.33, 9.27], "O64": [6.23, 6.52, 7.42], "O65": [3.43, 2.3, 2.33], "O66": [1.74, 5.21, 10.32], "O67": [4.63, 0.95, 10.21], "O68": [6.18, 8.89, 2.85], "O69": [10.48, 3.11, 5.49], "O70": [4.88, 9.38, 5.66], "O71": [2.99, 0.43, 4.6], "O72": [7.94, 4.74, 1.31], "O73": [0.72, 7.22, 2.28], "O74": [6.04, 8.93, 8.05], "O75": [3.65, 8.19, 3.02], "O76": [0.9, 1.64, 3.52], "O77": [6.84, 4.92, 4.86], "O78": [8.54, 1.55, 3.9], "O79": [2.66, 2.94, 9.29], "O80": [6.27, 2.23, 5.59], "O81": [9.27, 2.2, 1.54], "O82": [0.21, 5.32, 8.19], "O83": [8.55, 9.76, 3.69], "O84": [9.18, 7.19, 9.13], "O85": [7.08, 11.22, 1.61], "O86": [5.12, 3.91, 3.25], "O87": [10.29, 5.37, 1.04], "O88": [3.62, 1.88, 6.47], "O89": [7.38, 3.86, 7.48], "O90": [9.89, 10.69, 1.68], "O91": [5.02, 8.71, 0.38], "O92": [1.57, 3.71, 6.96], "O93": [3.66, 5.63, 4.08], "O94": [1.4, 7.78, 9.37], "O95": [8.26, 6.88, 3.54], "O96": [2.59, 3.49, 4.71], "O97": [9.1, 9.95, 7.92], "O98": [0.3, 10.55, 9.79], "O99": [7.71, 8.2, 5.74], "O100": [4.42, 7.06, 9.39], "O101": [9.05, 7.74, 1.29], "O102": [0.27, 3.23, 10.95], "O103": [1.8, 1.01, 0.75], "O104": [1.81, 4.34, 2.19], "O105": [6.94, 6.92, 10.24], "O106": [2.96, 5.63, 8.12], "O107": [7.37, 9.47, 10.03], "O108": [9.83, 1.94, 9.12], "O109": [1.49, 0.99, 7.46], "O110": [4.17, 10.64, 2.01], "O111": [4.07, 4.28, 0.65], "O112": [4.7, 4.6, 6.67], "Li113": [10.63, 3.92, 2.26]}}, "gap_in_hse06_ev": 5.51, "gap_in_r2scan_ev": 4.44, "levels": [{"charges": "+1/0", "above_valence_edge_in_hse06_ev": 4.56, "below_conduction_edge_in_hse06_ev": 0.95, "above_valence_edge_in_r2scan_ev": 3.78, "notes_on_hse06": ["Here a carrier lies mainly on the film's atoms beyond the defect's first neighbours at charge 0, in a trap that the film has anyway or that the defect made."]}], "states_in_hse06": [{"charge": "+1", "unpaired_electrons": 0, "lowest_of_the_charges_tried_at_fermi_levels": "below 4.56 eV", "formation_energy_in_r2scan_ev": -4.04, "correction_included_in_hse06_ev": 0.2, "bonds_of_the_added_Li": "O at 1.87, O at 1.99, O at 2.01, O at 2.04 Å", "unpaired_electrons_tried_in_either_method": [0], "starts": {"HSE06": 1, "r²SCAN": 7}, "largest_force_ev_per_angstrom": 0.037, "relaxed_positions_of_atoms_that_moved_over_0.15_angstrom": {"Al22": [3.33, 4.14, 3.03], "O59": [9.6, 4.82, 3.53], "O111": [3.99, 4.33, 0.99], "Li113": [11.45, 5.57, 3.55]}}, {"charge": "0", "unpaired_electrons": 1, "carriers": "some trapped elsewhere in the film", "lowest_of_the_charges_tried_at_fermi_levels": "above 4.56 eV", "formation_energy_in_r2scan_ev": -0.27, "bonds_of_the_added_Li": "O at 1.89, O at 1.93, O at 1.93 Å", "atoms_with_most_spin": [{"atom": "Hf33", "spin": 0.4, "from_the_added_atom_angstrom": 3.0, "bonds": "O at 1.98, O at 2.02, O at 2.03, O at 2.04, O at 2.45 Å"}, {"atom": "Al13", "spin": 0.25, "from_the_added_atom_angstrom": 5.5, "bonds": "O at 1.78, O at 1.81, O at 1.84, O at 1.93, O at 2.18 Å"}], "unpaired_electrons_tried_in_either_method": [1], "starts": {"HSE06": 2, "r²SCAN": 21}, "largest_force_ev_per_angstrom": 0.035, "relaxed_positions_of_atoms_that_moved_over_0.15_angstrom": {"Al11": [7.34, 8.08, 4.03], "Al13": [7.84, 1.24, 5.46], "Al14": [8.86, 6.09, 1.92], "Al18": [8.46, 11.71, 2.18], "Al20": [8.54, 5.35, 4.84], "Al22": [3.38, 4.19, 3.0], "Al23": [4.08, 7.95, 4.69], "Hf32": [10.28, 0.72, 7.54], "Hf33": [9.85, 2.41, 4.13], "Hf40": [1.92, 2.01, 5.6], "O46": [5.73, 7.16, 4.71], "O55": [8.3, 1.46, 7.22], "O58": [9.93, 11.31, 5.72], "O59": [9.62, 4.35, 3.85], "O61": [-0.05, 8.39, 4.62], "O69": [10.65, 2.91, 5.95], "O76": [0.89, 1.54, 3.76], "O78": [8.24, 1.32, 3.57], "O81": [9.06, 2.14, 1.08], "O83": [8.58, 9.4, 3.79], "O85": [6.94, 11.14, 1.5], "O92": [1.79, 3.79, 6.97], "O93": [3.8, 5.7, 4.05], "O95": [8.36, 6.64, 3.56], "O96": [2.6, 3.64, 4.58], "O98": [0.28, 10.66, 9.66], "O99": [7.76, 8.07, 5.81], "O108": [9.87, 2.06, 8.98], "O109": [1.51, 0.92, 7.32], "O111": [4.01, 4.34, 1.02], "Li113": [11.46, 4.93, 3.68]}}]}